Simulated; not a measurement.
{"formula": "CsBaVO4", "space_group": "Pnma", "property": "relaxed structure and formation energy", "method": {"name": "r²SCAN", "program": "dft", "known_error": "On oxides and halides in our tests, it missed measured formation enthalpies by 0.07 eV per atom and volumes by 1% on average. Its competing phases and elements may have used any of our builds. Put on one zero, their energies agreed within 0.13 meV per atom in nine of ten, but about one magnetic run in fifty ended in another state."}, "notes": ["A learned potential took the relaxation's first steps, and DFT finished it. No distortion of lower symmetry was looked for, except any that an order of spins or orbitals brings, so the crystal may be unstable against one.", "The hull is built from a list of measured and predicted phases of these elements, in the same method. Most of those were relaxed by a learned potential and then loosely by DFT, which in a few left the potential's cell as it was.", "In our tests the cohesive energies of 22 transition metals missed by 0.4 eV per atom on average, and a compound carries its elements' errors in proportion.", "A label such as O1 counts that element's sites, in the structure's order.", "The formation energy is relative to bcc Cs, bcc Ba, bcc V and O₂ molecules.", "Our list of phases has no other structure of this formula, so none was compared.", "In a chromate or an alkali metal's vanadate, the gap in r²SCAN can be too wide, as four were by 15 to 23% in our tests."], "structure": {"cell": {"a": 8.1, "b": 6.032, "c": 10.539}, "sites": [["Cs", "4c", 0.1468, 0.25, 0.083], ["Ba", "4c", 0.0006, 0.25, 0.6939], ["V", "4c", 0.2208, 0.25, 0.4147], ["O", "4c", 0.0118, 0.25, 0.4263], ["O", "4c", 0.2965, 0.25, 0.5673], ["O", "8d", 0.2175, 0.5139, 0.8362]], "relaxed_in": "r²SCAN", "before_relaxation": {"source": "a guess, made by putting other elements into another crystal's structure, and relaxing or resizing it with learned potentials", "space_group": "Pnma", "cell": {"a": 8.066, "b": 6.071, "c": 10.58}, "sites": [["Cs", "4c", 0.1452, 0.25, 0.0798], ["Ba", "4c", 0.0054, 0.25, 0.6932], ["V", "4c", 0.2174, 0.25, 0.4126], ["O", "4c", 0.0068, 0.25, 0.4285], ["O", "4c", 0.2985, 0.25, 0.5639], ["O", "8d", 0.2227, 0.5135, 0.8332]]}}, "values": {"formation_energy_eV_per_atom": -2.86, "energy_above_hull_meV_per_atom": 0, "cohesive_energy_eV_per_atom": 5.54, "band_gap_eV": 4.42, "gap_is_direct": true, "least_direct_gap_eV": 4.42, "density_g_per_cm3": 4.97, "volume_Å3_per_atom": 18.39, "magnetic_order": "none", "dimensions_of_bonding": 3, "is_polar": false, "nearest_neighbours_Å": {"V–O": 1.7, "Ba–O": 2.74, "Cs–O": 2.96}, "neighbours": {"Cs": "10 O at 2.96 to 3.39 Å [1 more O at 3.78 Å]", "Ba": "9 O at 2.74 to 3.27 Å", "V": "4 O (1 at 1.70 and 3 at 1.72 Å) [VO₄ tetrahedron]", "O1": "1 V at 1.70 Å, 3 Ba (1 at 2.82 and 2 at 3.27 Å) and 1 Cs at 2.96 Å", "O2": "1 V at 1.72 Å, 2 Ba at 2.74 and 3.01 Å and 3 Cs (2 at 3.06 and 1 at 3.25 Å)", "O3": "1 V at 1.72 Å, 2 Ba at 2.81 Å and 3 Cs (1 at 3.10, 1 at 3.22 and 1 at 3.39 Å)"}, "shortest_distances_of_other_pairs_Å": {"Ba–V": 3.44, "Cs–V": 3.45}, "lowest_mixture_of_other_formulas": [{"formula": "Ba3V2O8", "space_group": "R-3m", "share_of_atoms": 0.619, "formation_energy_eV_per_atom": -3.145, "structure_is_from": "the Materials Project"}, {"formula": "Cs3VO4", "space_group": "Pnma", "share_of_atoms": 0.381, "formation_energy_eV_per_atom": -2.356, "structure_is_by_analogy": true}], "energy_above_that_mixture_meV_per_atom": -16}, "notes_on_the_results": {"notes": ["Through its 9 O, Ba shares faces with 2 Ba, edges with 2 Ba and 3 V, and corners with 2 Ba and 3 V. Through its 4 O, V shares edges with 3 Ba, and corners with 3 Ba. That count leaves out Cs.", "The relaxed crystal is itself among the listed phases, one built by analogy with a form of KBaVO₄.", "No moments survive from a start with parallel spins.", "The band gap is direct, at Γ."]}, "run_times": {"relaxation_and_ground_state": ["The learned potential PET-OMat, first guess at the structure, which DFT may not use (28 atoms): 7 s on 4 vCPUs (AMD EPYC).", "r²SCAN single point (28 atoms, 24 k-points, spin-polarised): 55 s on 4 vCPUs (Intel Xeon).", "r²SCAN single point (28 atoms, 72 k-points): 18 s on 16 vCPUs (Intel Xeon).", "r²SCAN relaxation (28 atoms, 24 k-points, 6 steps): 7 s on 16 vCPUs (AMD EPYC).", "r²SCAN single point with band energies (28 atoms, 24 k-points, bands at 46 k-points): 23 s on 16 vCPUs (Intel Xeon).", "r²SCAN single point with band energies (28 atoms, 24 k-points, bands at 9 k-points): 44 s on 4 vCPUs (Intel Xeon).", "Together these used 20 vCPU-minutes."]}}